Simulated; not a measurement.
{"formula": "NaLiNH", "space_group": "Pnma", "property": "orbital make-up of the electronic states", "method": {"name": "r²SCAN, with Löwdin's projections of the states", "program": "our DFT code", "known_error": "In our tests on 61 crystals, our DFT code and VASP agreed within 0.05 eV on a centre and 1 point on a share nine times in ten, but another choice of orbitals often changes a share by 10 to 60% of itself, and typically moves a centre by 0.1 eV, or by 0.3 for an early metal's d and 0.7 for a metal's p."}, "notes": ["Our DFT code projects the states on free atoms' orbitals, made orthogonal by Löwdin's method, and our own script averages over energy, so counts and shares are approximate.", "A shell's centre is the mean energy of the middle 80% of its filled states, over all its element's atoms, and its marks are the means around their 10% and 90% points. Its count includes its share of the bonds, so a formally empty shell has one too.", "What a shell has below the lowest energy that is counted, as in the 2s bands of N, O and F, is left out, so its count can be short.", "Energies are from the valence-band top, and states are counted down to −12 eV. A shell may have gaps between its marks, so its centre is a mean and needn't be a level. Weight in a distant band can pull a mark far out, and the centre too.", "The shares of the highest filled and the lowest empty state are means over any states that are degenerate with them. Those within 0.3 eV can differ, since a flatter band nearby can outweigh that state.", "The remaining notes are on the crystal's structure and ground state.", "The gap in r²SCAN is typically 20 to 30% too narrow, by our tests."], "caution": "Some of these results are doubtful; see the notes after them.", "structure": {"cell": {"a": 8.837, "b": 3.792, "c": 5.408}, "sites": [["Na", "4c", 0.1816, 0.25, 0.0476], ["Li", "4c", 0.0368, 0.25, 0.5966], ["N", "4c", 0.4311, 0.25, 0.2224], ["H", "4c", 0.4281, 0.25, 0.4117]], "relaxed_in": "r²SCAN", "starting_structure": "a calculated one, made by putting other elements into a structure from the Materials Project or the Crystallography Open Database and relaxing it with the learned potential PET-OMat"}, "values": {"filled_shells": {"N 2p": {"electrons_per_atom": 4.7, "centre_eV": -1.62, "lower_mark_eV": -4.5, "upper_mark_eV": -0.4}, "H 1s": {"electrons_per_atom": 0.3, "centre_eV": -4.4, "lower_mark_eV": -4.7, "upper_mark_eV": -3.9}}, "shares_within_0.3_eV_of_the_valence_band_top_percent": {"N 2p": 95, "the rest": 5}, "shares_within_0.3_eV_of_the_conduction_band_bottom_percent": {"N 2p": 9, "the rest": 91}, "shares_of_the_highest_filled_state_percent": {"N 2p": 97, "the rest": 3}, "shares_of_the_lowest_empty_state_percent": {"N 2p": 4, "the rest": 95}}, "ground_state": {"method": "r²SCAN", "program": "our DFT code", "energy_above_hull_meV_per_atom": 0, "magnetic_order": "none"}, "notes_on_the_results": {"notes": ["The rest of the states lies in shells that aren't named, such as most elements' outer s, or in no orbital, as between the atoms. At the conduction-band bottom it is so large that the named shells are a poor description. Most metals' empty p shells aren't projected on, so their neighbours' counts and shares take in part of that weight."]}, "run_times": {"this_property": ["Our DFT code, r²SCAN single point with density of states (16 atoms, 105 k-points, 1,050-point k-mesh for the density of states): 10 s on 16 vCPUs (Intel Xeon)."]}}